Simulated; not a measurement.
{"formula": "ScRhIr6", "space_group": "Fm-3m", "property": "orbital make-up of the electronic states", "method": {"name": "r²SCAN, with Löwdin's projections of the states", "program": "our DFT code", "known_error": "In our tests on 61 crystals, our DFT code and VASP agreed within 0.05 eV on a centre and 1 point on a share nine times in ten, but another choice of orbitals often changes a share by 10 to 60% of itself, and typically moves a centre by 0.1 eV, or by 0.3 for an early metal's d and 0.7 for a metal's p."}, "notes": ["Our DFT code projects the states on free atoms' orbitals, made orthogonal by Löwdin's method, and our own script averages over energy, so counts and shares are approximate.", "A shell's centre is the mean energy of the middle 80% of its filled states, over all its element's atoms, and its marks are the means around their 10% and 90% points. Its count includes its share of the bonds, so a formally empty shell has one too.", "Energies are from the Fermi level, and states are counted down to −12 eV, or −17 for Sc 3d. A shell may have gaps between its marks, so its centre is a mean and needn't be a level. Weight in a distant band can pull a mark far out, and the centre too.", "Densities of states are of both spins, and are converged to about 5%, except beside narrow peaks and in dips. Those at the Fermi level are averaged over about 0.1 eV, so beside a steep edge they take in its tail.", "The rest of the states lies in shells that aren't named, such as most elements' outer s, or in no orbital, as between the atoms. Most metals' empty p shells aren't projected on, so their neighbours' counts and shares take in part of that weight.", "The d shell of Sc is wide enough to take in part of the neighbours' states, so its weight in the filled states and at the Fermi level can be too high.", "These states are calculated without spin–orbit coupling, which would split Ir 5d."], "structure": {"cell": {"a": 7.741}, "sites": [["Sc", "4a", 0, 0, 0], ["Rh", "4b", 0.5, 0.5, 0.5], ["Ir", "24d", 0, 0.25, 0.25]], "relaxed_in": "r²SCAN", "starting_structure": "a calculated one from the Open Quantum Materials Database"}, "values": {"filled_shells": {"Sc 3d": {"electrons_per_atom": 2.0, "centre_eV": -3.35, "lower_mark_eV": -6.2, "upper_mark_eV": -0.9}, "Rh 4d": {"electrons_per_atom": 8.1, "centre_eV": -3.56, "lower_mark_eV": -6.2, "upper_mark_eV": -1.1}, "Ir 5d": {"electrons_per_atom": 7.9, "centre_eV": -3.44, "lower_mark_eV": -6.1, "upper_mark_eV": -0.9}}, "states_at_the_fermi_level_per_eV_per_atom": 0.65, "mean_states_per_eV_per_atom_in_ranges_from_the_fermi_level": {"−1.5 to 0 eV": 0.94, "−0.3 to 0 eV": 0.69, "0 to 0.3 eV": 0.84, "0 to 1.5 eV": 0.84}, "shares_at_the_fermi_level_percent": {"Ir 5d": 73, "Rh 4d": 12, "Sc 3d": 5, "the rest": 10}, "states_at_the_fermi_level_per_eV_per_atom_of_its_element": {"Sc 3d": 0.25, "Rh 4d": 0.62, "Ir 5d": 0.63}}, "ground_state": {"method": "r²SCAN", "program": "our DFT code", "energy_above_hull_meV_per_atom": 17, "magnetic_order": "none"}, "notes_on_the_results": {"notes": ["Within 1.5 eV of the Fermi level the density of states, per eV and atom and averaged over about 0.1 eV, is highest (1.22) at −1.25 eV. Within 1.5 eV of the Fermi level it is lowest (0.64) at −0.10 eV."]}, "run_times": {"this_property": ["Our DFT code, r²SCAN single point with density of states (8 atoms, 8×8×8 k-mesh, 15×15×15 k-mesh for the density of states): 22 s on 4 vCPUs (AMD EPYC)."]}}